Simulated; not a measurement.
{"material": "R-3m PdCoO₂(0001) on Fm-3m CoSi₂(111)", "family": "joints between two conductors", "design": {"substrate": "CoSi2", "film": "PdCoO2", "fit": 1}, "method": "One abrupt interface between two stoichiometric slabs in vacuum, at 0 K, with the film strained to the substrate. Each crystal was relaxed beforehand in r²SCAN+rVV10 in VASP. The learned potential PET-MAD ranked its faces and endings, and with D3 chose the arrangement, and but for a ferromagnet set the film's thinning and inner displacements and each slab's far face, which DFT holds as they are. r²SCAN+rVV10 in our DFT code (PAW, 480 eV, dipole correction) relaxed up to 6 Å on each side of the interface, and the same atoms of each slab alone, for up to three pairs of endings. The values are those of the pair with the highest work of separation less what its two cuts cost in the potential.", "check_against_measurements": {"summary": "The works were compared with published values for 30 pairs. The 6 pairs of solid elements, whose values rest on estimated surface energies, were 0.27 J/m² off (root mean square), but the 24 of a metal on a carbide, nitride or boride, mostly measured as liquid drops and then raised by 28% (the median by which the solid metals' calculated surface energies exceed their liquids' measured surface tensions), were 1.3 J/m² too high on average, and their differences hardly beat predicting none (1.15 against 1.26 J/m²). The work functions of 41 faces, nearly all of elements, were 0.31 eV off, and 0.11 eV too low on average. Works between other compounds, and the distance, are unchecked. About a fifth of the library was added after this comparison: most of its magnets, ordered alloys and semimetals, every crystal of over 24 atoms, and those with Pr, Nd or a noble gas.", "properties": {"work of separation": {"bar": "missed, with an error in a change of 1.18 J/m², against a bar of 0.45 and 1.44 for predicting no change", "least_change_taken_as_resolved": "1.45 J/m²"}, "contact potential": {"bar": "missed, with an error in a change of 0.41 eV, against a bar of 0.30 and 0.82 for predicting no change", "least_change_taken_as_resolved": "0.45 eV"}}}, "warnings": ["Nothing tests whether the two crystals would react, or whether this interface could be grown. Other faces, endings or oxygen contents can give very different values."], "substrate": {"formula": "CoSi2", "space_group": "Fm-3m", "lattice_lengths_A": [5.308, 5.308, 5.308], "face": "(111)", "cells_in_the_ending": 1, "outer_planes_before_relaxing": "Si, Co at 0.8 Å, Si at 1.5 Å", "bare_work_function_eV": 5.22}, "film": {"formula": "PdCoO2", "space_group": "R-3m", "lattice_lengths_A": [2.817, 2.817, 17.74], "face": "(0001)", "cells_in_the_ending": 1, "outer_planes_before_relaxing": "Pd, O at 2.0 Å, Co at 3.0 Å", "bare_work_function_eV": 4.47}, "fit": "7 cells of PdCoO₂(0001) on 4 of CoSi₂(111), with [5-4-10] along [10-1], in 48.8 Å² and 104 atoms; the film is strained by +0.7% and +0.7% in the plane and −0.1% along its normal", "values": {"work_of_separation_J_per_m2": 4.93, "shortest_distance_across_A": 2.21, "contact_potential_eV": -0.75}, "standard_errors": {}, "definitions": {"work_of_separation_J_per_m2": "The energy to part the interface into two relaxed slabs, with the film still strained.", "shortest_distance_across_A": "The shortest distance between an atom of the substrate and one of the film.", "contact_potential_eV": "The film's work function less the substrate's, on the bare faces that join."}, "search": ["the learned potential PET-MAD, with D3's dispersion, relaxed 32 placings of 2 pairs of endings, and has a work of separation of 4.80 J/m² for this one", "CoSi₂ ends, before relaxing and in one cell of its face, in Si, Co at 0.8 Å, Si at 1.5 Å", "PdCoO₂ ends, before relaxing and in one cell of its face, in Pd, O at 2.0 Å, Co at 3.0 Å"], "other_endings": [], "bonding": "shortest distance across 2.21 Å (Pd–Si, the film's atom first); contacts within 1.17 times their covalent radii and 0.7 Å of both atoms' shortest: Pd–Si 24.6 per nm² at 2.21–2.66 Å, Pd–Co 14.3 per nm² at 2.59–2.76 Å", "structure": {"cell_A": [[7.507, 0.0, 0.0], [-3.753, 6.501, 0.0], [0.0, 0.0, 35.84]], "symbols": "Si Co Si Si Co Si Si Co Si Si Co Si Si Co Si Si Co Si Si Co Si Si Co Si Si Co Si Si Co Si Si Co Si Si Co Si Si Co Si Si Co Si Si Co Si Si Co Si O Co O Pd O Co O Pd O Co O Pd O Co O Pd O Co O Pd O Co O Pd O Co O Pd O Co O Pd O Co O Pd O Co O Pd O Co O Pd O Co O Pd O Co O Pd O Co O Pd", "substrate_atoms": 48, "positions_from_the_learned_potential_A": [[-0.01, 2.17, 6.88], [3.75, 6.5, 7.5], [1.87, 1.08, 8.28], [7.5, 0.0, 9.8], [1.87, 1.08, 10.57], [-0.0, 2.17, 11.34], [1.88, 1.08, 12.85], [0.02, 2.15, 13.62], [3.75, 6.5, 14.45], [0.04, 2.14, 15.88], [3.76, 6.47, 16.79], [1.88, 1.08, 17.45], [-1.88, 5.42, 6.88], [5.63, 3.25, 7.5], [-0.0, 4.33, 8.28], [5.63, 3.25, 9.8], [-0.01, 4.33, 10.57], [-1.88, 5.42, 11.34], [0.01, 4.34, 12.87], [-1.87, 5.44, 13.62], [5.63, 3.25, 14.27], [-1.88, 5.47, 15.88], [5.62, 3.25, 16.47], [-0.17, 4.33, 17.32], [3.75, 2.17, 6.88], [-0.0, 6.5, 7.5], [5.63, 1.08, 8.28], [3.75, 0.0, 9.8], [5.62, 1.08, 10.57], [3.75, 2.17, 11.34], [5.63, 1.08, 12.87], [3.72, 2.16, 13.62], [3.76, 0.0, 14.45], [3.7, 2.14, 15.88], [3.77, 0.02, 16.79], [5.72, 1.22, 17.31], [1.87, 5.42, 6.88], [1.87, 3.25, 7.5], [3.75, 4.33, 8.28], [1.87, 3.25, 9.8], [3.75, 4.33, 10.57], [1.87, 5.42, 11.34], [3.75, 4.34, 12.87], [1.87, 5.42, 13.66], [1.87, 3.26, 14.45], [1.88, 5.42, 15.94], [1.85, 3.25, 16.79], [3.83, 4.19, 17.32], [-0.27, 2.96, 28.96], [0.27, 1.41, 28.1], [-2.95, 6.36, 27.12], [-2.95, 6.36, 25.16], [-2.93, 6.36, 23.16], [-0.27, 2.95, 22.21], [0.26, 1.42, 21.26], [0.2, 1.34, 19.12], [-2.41, 4.82, 28.96], [-1.87, 3.27, 28.1], [6.17, 1.72, 27.12], [6.17, 1.72, 25.16], [6.17, 1.72, 23.17], [-2.41, 4.81, 22.21], [-1.87, 3.26, 21.24], [-1.88, 3.26, 19.06], [4.56, 2.03, 28.96], [5.1, 0.48, 28.1], [1.88, 5.43, 27.12], [1.88, 5.43, 25.16], [1.88, 5.43, 23.18], [4.56, 2.03, 22.21], [5.1, 0.47, 21.31], [4.97, 0.43, 19.24], [6.7, 0.17, 28.96], [3.49, 5.12, 28.1], [4.02, 3.58, 27.12], [4.03, 3.57, 25.16], [4.03, 3.57, 23.17], [6.71, 0.17, 22.23], [3.48, 5.12, 21.31], [3.51, 5.25, 19.24], [2.42, 3.89, 28.96], [2.95, 2.34, 28.1], [3.49, 0.79, 27.12], [3.49, 0.79, 25.16], [3.48, 0.79, 23.16], [2.42, 3.88, 22.23], [2.97, 2.34, 21.26], [2.93, 2.43, 19.12], [1.88, 1.1, 28.96], [-1.34, 6.05, 28.1], [-0.8, 4.5, 27.12], [-0.8, 4.5, 25.16], [-0.8, 4.5, 23.17], [1.88, 1.1, 22.2], [-1.34, 6.03, 21.26], [-1.24, 6.01, 19.12], [0.27, 5.74, 28.96], [0.81, 4.2, 28.1], [1.34, 2.65, 27.12], [1.34, 2.64, 25.16], [1.34, 2.64, 23.16], [0.27, 5.74, 22.24], [0.82, 4.2, 21.31], [0.91, 4.11, 19.24]], "relaxed_positions_A": [[-0.01, 2.17, 6.88], [3.75, 6.5, 7.5], [1.87, 1.08, 8.28], [7.5, 0.0, 9.8], [1.87, 1.08, 10.57], [-0.0, 2.17, 11.34], [1.88, 1.08, 12.86], [0.03, 2.15, 13.62], [3.75, 6.5, 14.45], [0.04, 2.15, 15.88], [3.75, 6.49, 16.81], [1.88, 1.09, 17.49], [-1.88, 5.42, 6.88], [5.63, 3.25, 7.5], [-0.0, 4.33, 8.28], [5.63, 3.25, 9.8], [-0.01, 4.33, 10.57], [-1.88, 5.42, 11.34], [0.02, 4.33, 12.88], [-1.87, 5.44, 13.62], [5.64, 3.25, 14.28], [-1.88, 5.46, 15.89], [5.63, 3.26, 16.49], [-0.17, 4.34, 17.36], [3.75, 2.17, 6.88], [-0.0, 6.5, 7.5], [5.63, 1.08, 8.28], [3.75, 0.0, 9.8], [5.62, 1.08, 10.57], [3.75, 2.17, 11.34], [5.64, 1.07, 12.88], [3.74, 2.15, 13.62], [3.76, -0.01, 14.45], [3.72, 2.14, 15.88], [3.77, 0.01, 16.81], [5.72, 1.24, 17.36], [1.87, 5.42, 6.88], [1.87, 3.25, 7.5], [3.75, 4.33, 8.28], [1.87, 3.25, 9.8], [3.75, 4.33, 10.57], [1.87, 5.42, 11.34], [3.75, 4.34, 12.88], [1.88, 5.42, 13.67], [1.88, 3.26, 14.45], [1.88, 5.42, 15.95], [1.87, 3.26, 16.81], [3.84, 4.19, 17.37], [-0.27, 2.96, 29.0], [0.27, 1.41, 28.14], [-2.95, 6.36, 27.16], [-2.95, 6.36, 25.2], [-2.94, 6.36, 23.2], [-0.27, 2.95, 22.25], [0.27, 1.41, 21.29], [0.18, 1.33, 19.15], [-2.41, 4.81, 29.0], [-1.88, 3.26, 28.14], [6.17, 1.71, 27.16], [6.17, 1.71, 25.2], [6.17, 1.72, 23.21], [-2.41, 4.8, 22.25], [-1.87, 3.26, 21.27], [-1.87, 3.26, 19.09], [4.56, 2.03, 29.0], [5.09, 0.48, 28.14], [1.88, 5.43, 27.16], [1.88, 5.43, 25.2], [1.88, 5.43, 23.22], [4.56, 2.02, 22.25], [5.1, 0.47, 21.33], [4.95, 0.42, 19.27], [6.7, 0.17, 29.0], [3.49, 5.12, 28.14], [4.02, 3.57, 27.16], [4.02, 3.57, 25.2], [4.03, 3.56, 23.21], [6.7, 0.17, 22.27], [3.48, 5.12, 21.33], [3.52, 5.27, 19.27], [2.41, 3.88, 29.0], [2.95, 2.34, 28.14], [3.49, 0.79, 27.16], [3.49, 0.78, 25.2], [3.48, 0.79, 23.2], [2.42, 3.88, 22.27], [2.97, 2.33, 21.29], [2.94, 2.44, 19.15], [1.88, 1.1, 29.0], [-1.34, 6.05, 28.14], [-0.8, 4.5, 27.16], [-0.8, 4.5, 25.2], [-0.81, 4.49, 23.21], [1.88, 1.09, 22.24], [-1.35, 6.03, 21.29], [-1.24, 5.99, 19.16], [0.27, 5.74, 29.0], [0.8, 4.19, 28.14], [1.34, 2.64, 27.16], [1.34, 2.64, 25.2], [1.34, 2.63, 23.2], [0.27, 5.73, 22.27], [0.81, 4.19, 21.33], [0.93, 4.08, 19.27]], "largest_force_eV_per_A": 0.016}, "run_times": ["structure search with the learned potential PET-MAD and D3 (104 atoms): 179 s on 16 vCPUs (AMD EPYC).", "r²SCAN+rVV10 relaxation of a slab in our DFT code, 3 runs (48 to 104 atoms): 50 to 474 s each on 16 vCPUs (AMD EPYC).", "r²SCAN+rVV10 single point of a slab in our DFT code, 3 runs (48 to 104 atoms): 38 to 280 s each on 16 vCPUs (AMD EPYC, Intel Xeon)."]}